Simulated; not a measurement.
{"formula": "ZrPd2", "space_group": "I4/mmm", "property": "Bader charges", "method": {"name": "r²SCAN, with Bader's analysis of the density", "program": "our DFT code", "known_error": "In our tests on over 100 crystals, our DFT code's and VASP's mean charges of an element differed by 0.01 e in the median, and by about 0.3 e at most, in perchlorates, where our DFT code's match a calculation with all the electrons."}, "notes": ["A Bader charge is not an oxidation state: in a salt it's usually smaller, and in an alloy it also counts how the atoms share the space.", "Our own script averages the atoms' charges, and gives any maximum of the density on a bond between two like atoms of a non-metal or metalloid to those atoms.", "Electrons between the atoms, as in an electride, count as an atom's unless the density has a maximum there."], "values": {"mean_charges_e": {"Zr": 1.74, "Pd": -0.87}, "mean_basin_volumes_Å3": {"Zr": 13.1, "Pd": 19.2}}, "structure": {"cell": {"a": 3.443, "c": 8.688}, "sites": [["Zr", "2a", 0, 0, 0], ["Pd", "4e", 0, 0, 0.3376]], "relaxed_in": "r²SCAN", "starting_structure": "a calculated one from the Materials Project"}, "ground_state": {"method": "r²SCAN", "program": "our DFT code", "energy_above_hull_meV_per_atom": 12, "magnetic_order": "none"}, "run_times": {"this_property": ["Our DFT code, r²SCAN single point with Bader charges (3 atoms, 4,000 k-points): 15 s on 4 vCPUs (AMD EPYC)."]}}